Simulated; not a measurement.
{"formula": "SbAsO3", "space_group": "P2_1/c", "property": "spin–orbit splittings at the band edges", "method": {"name": "r²SCAN with spin–orbit coupling", "program": "dft", "known_error": "In our tests on 11 semiconductors with no atom heavier than tellurium, r²SCAN's split-off energies were typically 5% under the measured ones (in Carrier and Wei, arXiv:cond-mat/0403409), while its gaps are usually too narrow, and its spin splittings have had only one test against measurement (Sakano et al., arXiv:1205.3005)."}, "notes": ["The bands, and so the gap, were made self-consistent with spin–orbit coupling, with no atom moved.", "The crystal has an inversion, which with time reversal keeps every level twofold, so no band's spins are split.", "Coordinates of k are in the reciprocal axes of the conventional cell.", "The remaining notes are on the crystal's structure and ground state.", "The gap in r²SCAN+rVV10 is typically 20 to 30% too narrow, by our tests."], "structure": {"cell": {"a": 4.553, "b": 13, "c": 6.735, "beta": 127.26}, "sites": [["Sb", "4e", 0.1846, 0.1444, 0.1772], ["As", "4e", 0.2801, 0.094, 0.7442], ["O", "4e", 0.0162, 0.5935, 0.6658], ["O", "4e", 0.1369, 0.2102, 0.5687], ["O", "4e", 0.3452, 0.6396, 0.4526]], "relaxed_in": "r²SCAN+rVV10", "starting_structure": "a measured one from the Crystallography Open Database"}, "values": {"r²SCAN_gap_without_the_coupling_eV": 3.82, "r²SCAN_gap_with_the_coupling_eV": 3.79, "valence_top_at": "near k = (0.36, 0, −0.79)", "conduction_bottom_at": "near k = (0.47, 0, −0.69)", "valence_spin_splitting_meV": 0, "valence_spin_splitting_coefficient_α_eV_Å": 0, "conduction_spin_splitting_meV": 0, "conduction_spin_splitting_coefficient_α_eV_Å": 0}, "ground_state": {"method": "r²SCAN+rVV10", "program": "dft", "energy_above_hull_meV_per_atom": 0, "magnetic_order": "none"}, "notes_on_the_results": {"notes": ["Without the coupling, neither edge is a threefold level that lies clear of the other bands, so no split-off energy is given."]}, "run_times": {"this_property": ["r²SCAN single point (20 atoms, 30 k-points): 13 s on 4 vCPUs (AMD EPYC).", "r²SCAN single point (20 atoms, 112 k-points): 9 s on 16 vCPUs (AMD EPYC).", "r²SCAN single point with band energies, 2 runs (20 atoms, 30 k-points): 9 s (bands at 48 k-points) and 10 s (bands at 83 k-points) on 16 vCPUs (AMD EPYC).", "r²SCAN single point with band energies (20 atoms, 30 k-points, bands at 20 k-points): 17 s on 4 vCPUs (AMD EPYC).", "r²SCAN+SOC single point with band energies (20 atoms, 30 k-points, with a search for the band edges over many further k-points): 18 s on 16 vCPUs (AMD EPYC).", "Together these used 14 vCPU-minutes."]}}